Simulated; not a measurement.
{"formula": "GaSb", "crystal": "GaSb", "space_group": "F-43m", "property": "how much a point defect lowers the lattice thermal conductivity", "of": {"defect": "a vacancy on Sb's site", "site": "4c (0.25, 0.25, 0.25)", "charge": 3, "unpaired_electrons": 0, "masses_amu": {"Sb": 121.8}, "1e20_per_cm3_as_percent_of_the_atoms": 0.29}, "series": ["Defects on Sb's site in GaSb, at a charge of +3, as scatterers of heat", "A vacancy on Sb's site in GaSb, at each charge, as a scatterer of heat", "A vacancy on Sb's site in different crystals, at a charge of +3, as a scatterer of heat"], "method": {"programs": "VASP 6.6.1 for the forces, phono3py 4.13 for three-phonon scattering and the Boltzmann equation, FourPhonon 1.3 for four-phonon scattering, and our own scripts for the sum over the three lowest branches, isotope scattering (by Tamura's formula), relaxations, force constants and T-matrix", "steps": ["The defect was relaxed in r²SCAN from only 3 starting structures, which ended within 0.01 eV of each other, and the lowest was kept, so a lower structure may have been missed. Its charge and spin were chosen to give a closed shell, and we haven't checked that this charge is the stable one at any Fermi level.", "It was relaxed in r²SCAN in supercells of 64 and 216 sites, and from r²SCAN's structure in HSE06 and in PBEsol in 64, each at that method's own lattice constants, in a uniform background charge. Since one k-point can distort a defect in the small supercell, r²SCAN relaxed it there with 4 symmetric ones, and the force that one alone then leaves was taken out of the other two methods' relaxations. Its distances and stretching constants are given for the large supercell in r²SCAN, and for the small one in the other two.", "In each of those, force constants were calculated for the first neighbours of the vacant site, and for any far-moved or spin-bearing atoms and their neighbours, by moves of ±0.02 Å, with symmetry used for equivalent atoms. HSE06 and PBEsol take the change from the small supercell to the large one from r²SCAN. Further out, to about 12 Å, the change in the force constants comes from the defect's strain and the pure crystal's third-order constants.", "Each phonon's rate of scattering is the T-matrix's, which holds to all orders for one defect in an endless crystal (after Mingo and others, 2010). It's averaged over the defect's orientations, multiplied by the concentration, and added to the phonon's other rates. A rate that is given for a frequency is a weighted mean over the phonons within about 12% of it, each scaled to it as the fourth power (or within about 20% and as the square, for the pure crystal's). So near a sharp resonance it can be far from the rate at that very frequency. Mass and bonds interfere, so their separate parts don't add up to the whole. A resonance here is a frequency at which one scattering channel's phase shift rises through an odd multiple of π/2, where that channel scatters as strongly as it can. It may be sharp or very broad, and is counted only if the shift goes on by at least 0.1π before it falls back. The shifts are found with the crystal's spectrum smoothed over about 0.2% of its highest frequency, so a resonance that needs a sharper feature of that spectrum, such as a flat band's edge, isn't counted. In 200 tests on coarser grids of frequencies and wavevectors, 96% gave the same result within 3%. In the others the lowest resonance moved by up to 60%, or was found on only one grid.", "The pure crystal was relaxed in each method, at 0 K and with no thermal expansion. HSE06's was relaxed in r²SCAN with the hybrid's change in the forces and stress added, as found in a supercell of 64 atoms.", "Its harmonic force constants come from moving each atom by ±0.02 Å, in r²SCAN in a supercell of 216 atoms. HSE06's and PBEsol's are those, plus the method's own difference from r²SCAN in 64 atoms. Each supercell has one k-point, away from Γ, and a cutoff of 420 eV. The host's Ga has its d shell in the PAW core. The dipoles' long-range part has VASP's Born charges in PBEsol, and the electronic permittivity in r²SCAN from our DFT code. It's multiplied by 1.07 in HSE06 and 0.92 in PBEsol, as fitted to their distant force constants.", "Its third- and fourth-order constants were fitted to the forces in small, randomly shaken supercells, in r²SCAN and in PBEsol. HSE06 has no fit of its own. It takes r²SCAN's, with the third order multiplied by 1.07, the ratio of the two methods' cubic forces in one shaken supercell.", "The conductivity is the lattice's alone, with three-phonon, four-phonon and natural isotope scattering, and is a mean over directions unless one is named. Relaxation times were summed over a mesh of 29,791 wavevectors, except in the three lowest branches, which our own script summed over 6,000 distinct ones that crowd towards Γ. There the three- and four-phonon rates are interpolated, with the three-phonon ones near Γ calculated on meshes two and four times as fine. For longer waves than were calculated, both are taken to fall as the square of the frequency. What the full solution of the Boltzmann equation adds to the relaxation times' result was taken from a mesh of 9,261 wavevectors, and the tunnelling between branches was added."], "known_error": "This method missed our pass mark against measurements at 300 K. For 11 impurities that give few free carriers, r²SCAN's added thermal resistivity is typically off by a factor of 1.6, either way, where the mark was 1.5. The worst three are off by 2.5 to 3, and the conductivity itself typically by 22%. Of 21 pairs of their samples that differ clearly, 15 are in the right order. A twelfth impurity gave no result. It's much worse for dopants that give free carriers. For five in Si, 3C-SiC and GaN, the measured added resistivity is typically four times r²SCAN's, and can be far more, probably because the carriers' own scattering is left out. So these values aren't those of a crystal with that many free carriers. The change in the force constants is cut off beyond the nearest atoms, in every method alike. Against r²SCAN's own forces for a frozen sound wave, on ten dopants, that put the bonds' part of the scattering off by about 10% in the middle of the acoustic band, and by a typical factor of 1.5 (2.7 at worst) at the lowest frequencies tested, either way. Against published calculations of 12 defects, r²SCAN's added resistivity is within 40% for nine. For three shallow dopants it's about two to four times smaller than theirs, which we haven't explained."}, "results": {"r²SCAN": {"mean_conductivity_at_300_K_without_free_carriers_W_per_m_K": {"pure": 36.0, "1e17 per cm³": 35.7, "1e18 per cm³": 33.5, "1e19 per cm³": 23.2, "1e20 per cm³": 9.66, "1e21 per cm³": 3.03}, "defects_per_cm3_that_lower_it_by": {"a tenth": 1.5e+18, "half": 2.3e+19}, "with_1e20_defects_per_cm3": {"fall_at_300_K_percent": 73, "added_thermal_resistivity_at_300_K_m_K_per_kW": 76, "other_conductivities_W_per_m_K": {"at 200 K": {"pure": 58.8, "with_defects": 12.2}, "at 400 K": {"pure": 25.2, "with_defects": 8.13}, "at 600 K": {"pure": 15.2, "with_defects": 6.25}, "with boundaries that limit free paths to 20 nm, at 300 K": {"pure": 4.6, "with_defects": 2.7}, "with boundaries that limit free paths to 100 nm, at 300 K": {"pure": 11.0, "with_defects": 4.32}, "with boundaries that limit free paths to 1000 nm, at 300 K": {"pure": 23.4, "with_defects": 6.37}}, "below_which_half_of_the_heat_is_carried_by_relaxation_times_at_300_K": {"frequency_THz": {"pure": 1.2}, "free_path_nm": {"pure": 530}}, "mean_scattering_rates_of_phonons_at_300_K_per_ns": {"0.5 THz": {"by_the_defects": 1.2, "in_the_pure_crystal": 1.8}, "1 THz": {"by_the_defects": 27, "in_the_pure_crystal": 2.5}, "1.5 THz": {"by_the_defects": 140, "in_the_pure_crystal": 15}, "2 THz": {"by_the_defects": 110, "in_the_pure_crystal": 44}, "3 THz": {"by_the_defects": 78, "in_the_pure_crystal": 50}}}, "lowest_resonance": {"frequency_THz": 2.6}, "the_neighbours_of_the_empty_site": [{"to": "4 Ga", "distance_Å": 3.2}], "Sb's_neighbours_in_the_pure_crystal": [{"to": "4 Ga", "distance_Å": 2.66, "stretching_constant_eV_per_Å2": 5.1}]}, "PBEsol": {"mean_conductivity_at_300_K_without_free_carriers_W_per_m_K": {"pure": 29.6, "1e17 per cm³": 29.3, "1e18 per cm³": 27.4, "1e19 per cm³": 19.2, "1e20 per cm³": 8.43, "1e21 per cm³": 2.74}, "defects_per_cm3_that_lower_it_by": {"a tenth": 1.4e+18, "half": 2.4e+19}, "with_1e20_defects_per_cm3": {"fall_at_300_K_percent": 72, "added_thermal_resistivity_at_300_K_m_K_per_kW": 85, "other_conductivities_W_per_m_K": {"at 200 K": {"pure": 49.8, "with_defects": 10.8}, "at 400 K": {"pure": 20.4, "with_defects": 6.98}, "at 600 K": {"pure": 11.8, "with_defects": 5.23}, "with boundaries that limit free paths to 20 nm, at 300 K": {"pure": 4.13, "with_defects": 2.44}, "with boundaries that limit free paths to 100 nm, at 300 K": {"pure": 9.46, "with_defects": 3.76}, "with boundaries that limit free paths to 1000 nm, at 300 K": {"pure": 19.6, "with_defects": 5.45}}, "below_which_half_of_the_heat_is_carried_by_relaxation_times_at_300_K": {"frequency_THz": {"pure": 1.2}, "free_path_nm": {"pure": 420}}, "mean_scattering_rates_of_phonons_at_300_K_per_ns": {"0.5 THz": {"by_the_defects": 1.6, "in_the_pure_crystal": 1.9}, "1 THz": {"by_the_defects": 43, "in_the_pure_crystal": 3.7}, "1.5 THz": {"by_the_defects": 120, "in_the_pure_crystal": 24}, "2 THz": {"by_the_defects": 110, "in_the_pure_crystal": 53}, "3 THz": {"by_the_defects": 37, "in_the_pure_crystal": 98}}}, "lowest_resonance": {"frequency_THz": 2.4}, "the_neighbours_of_the_empty_site": [{"to": "4 Ga", "distance_Å": 3.2}], "Sb's_neighbours_in_the_pure_crystal": [{"to": "4 Ga", "distance_Å": 2.65, "stretching_constant_eV_per_Å2": 5.1}]}}, "structure": {"host": {"cell_in_Å": {"r²SCAN": {"a": 6.136}, "PBEsol": {"a": 6.127}}, "sites_in_r²SCAN": [["Ga", "4a", 0.0, 0.0, 0.0], ["Sb", "4c", 0.25, 0.25, 0.25]], "starting_structure": "a calculated one from the Materials Project"}, "nearby_atoms_in_r²SCAN_in_Å_from_the_empty_site_with_x_along_a_and_y_in_the_plane_of_a_and_b": [["Ga", -1.85, -1.85, -1.85], ["Ga", 1.85, 1.85, -1.85], ["Ga", 1.85, -1.85, 1.85], ["Ga", -1.85, 1.84, 1.85], ["Sb", -3.1, 0.05, -3.11], ["Sb", 3.11, 0.05, 3.11], ["Sb", -3.1, 3.11, -0.05], ["Sb", 0.05, 3.11, 3.11], ["Sb", 3.11, 3.11, 0.05], ["Sb", -3.11, -3.11, 0.05], ["Sb", -0.04, 3.11, -3.11], ["Sb", -0.05, -3.11, 3.11], ["Sb", 3.11, -3.11, -0.05], ["Sb", 0.05, -3.11, -3.11], ["Sb", 3.11, -0.05, -3.11], ["Sb", -3.11, -0.05, 3.11]]}, "notes": {"on all the methods": ["These values are for this defect alone, spread at random, with no clusters or precipitates. The higher concentrations may be far more than the crystal can dissolve.", "A charged defect comes with free carriers or with other defects that balance its charge, and their own scattering is left out, as is any heat that carriers conduct. For a shallow dopant, the free carriers can scatter more than the dopant does.", "The charge's pull on the ions is included only within the supercell. In 16 tests in r²SCAN, carrying it on to 11 Å by Coulomb's law typically raised the added resistivity by about 10% (from −4 to +21%), so it's probably a little low here, unless other charges screen that pull. The rates at the lowest frequencies typically rose by half, and at most nearly threefold, while some others fell. In 56 more tests it moved the lowest resonance by over 10% in about a tenth, and at most by a factor of two.", "Spin–orbit coupling is left out.", "In r²SCAN, the added resistivity at 1e20 per cm³ changes by 2.5% without the finest mesh of wavevectors, by relaxation times.", "The pure crystal's band gap closes, or nearly so, at Γ in PBEsol. The supercells' k-points avoid Γ, and have a gap.", "The pure crystal's own force constants and scattering rates were calculated once beforehand, in 258 core-hours, which the runs below leave out.", "VASP prints its BRMIX warning once in a charged cell's first, rough run, since that starts from neutral atoms' density. That one is harmless."]}, "run_times": ["r²SCAN relaxation in VASP, 7 runs (63 to 215 atoms): 984 to 1,591 s each on 32 vCPUs (AMD EPYC, Intel Xeon).", "r²SCAN relaxation in VASP (63 atoms): 78 s on 16 vCPUs (AMD EPYC).", "r²SCAN force constants in VASP (63 atoms): 556 s on 16 vCPUs (AMD EPYC).", "the change in the force constants, and the supercell's stability, 4 runs: 2 s each on 4 vCPUs (AMD EPYC).", "r²SCAN force constants in VASP, 2 runs (215 atoms): 1,395 to 1,864 s each on 32 vCPUs (AMD EPYC).", "the T-matrix, and the Boltzmann equation in phono3py, 3 runs: 282 to 419 s each on 16 vCPUs (AMD EPYC, Intel Xeon).", "the scattering's phase shifts, for any resonances, 3 runs: 70 to 102 s each on 16 vCPUs (AMD EPYC, Intel Xeon).", "HSE06 relaxation in VASP (63 atoms): 642 s on 16 vCPUs (Intel Xeon).", "HSE06 force constants in VASP (63 atoms): 1,210 s on 16 vCPUs (AMD EPYC).", "PBEsol relaxation in VASP (63 atoms): 85 s on 16 vCPUs (Intel Xeon).", "PBEsol force constants in VASP (63 atoms): 234 s on 16 vCPUs (AMD EPYC)."]}